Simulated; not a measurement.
{"formula": "RbFeF4", "space_group": "Pbcm", "property": "effective masses", "method": {"name": "r²SCAN+U without spin–orbit coupling or phonons, as the bare bands' conductivity masses, averaged over each edge's carriers at 300 K", "program": "The DFT code and BoltzTraP2 26.3.1"}, "notes": ["A carrier's mass is the harmonic mean over directions.", "The distance to the next band is the least at one k-point, among the states within 0.1 eV of the edge.", "The moments are held in their order, which a real crystal may have lost at 300 K. Another order, even of nearly the same energy, can halve or double a heavy mass.", "Values are capped at 50 mₑ. A heavier mass is only rough, and the interpolation's noise can make it far too light.", "These masses can depend strongly on the U, and with the same U two codes differed by a quarter in one of our tests. Real carriers in such a crystal may hop as small polarons, which are left out.", "The remaining notes are on the crystal's structure and ground state.", "In our tests on five chlorides and bromides, the gap in r²SCAN with a U was up to 1.5 eV too narrow. We have tested no fluoride, whose gap may be several eV too narrow.", "r²SCAN+U can choose the wrong magnetic order, or give one to a crystal that really has none."], "caution": "Some of these results are doubtful; see the notes after them.", "values": {"electron_mass_mₑ": "over 50", "electron_masses_by_direction_mₑ": {"along c": "over 50", "along b": "over 50", "along a": "over 50"}, "electron_density_of_states_mass_mₑ": 38, "effective_density_of_conduction_states_at_300_K_per_cm3": 5.8e+21, "distance_to_the_next_conduction_band_of_its_spin_eV": 0.0, "hole_mass_mₑ": 11, "hole_masses_by_direction_mₑ": {"along c": 6.1, "along b": 12, "along a": 32}, "hole_density_of_states_mass_mₑ": 19, "effective_density_of_valence_states_at_300_K_per_cm3": 2.1e+21, "distance_to_the_next_valence_band_of_its_spin_eV": 0.0}, "structure": {"cell": {"a": 6.206, "b": 7.67, "c": 7.715}, "sites": [["Rb", "4d", 0.4864, 0.2053, 0.25], ["Fe", "4a", 0, 0, 0], ["F", "4c", 0.0875, 0.25, 0], ["F", "4d", 0.069, 0.514, 0.25], ["F", "8e", 0.2873, 0.5568, 0.5463]], "relaxed_in": "r²SCAN+U (U = 2.5 eV on Fe)", "starting_structure": "a measured one from the Crystallography Open Database"}, "ground_state": {"method": "r²SCAN+U", "program": "dft", "energy_above_hull_meV_per_atom": 0, "magnetic_order": "antiferromagnetic"}, "notes_on_the_results": {"notes": ["Electrons: 64 mₑ along c, 70 along b and over 16000 along a, with a harmonic mean of 100. Their density-of-states mass, with all bands and valleys, is 37.9 mₑ. Two bands of one spin meet at the edge, to within 5 meV.", "Four bands of one spin meet at the valence top, to within 5 meV.", "The magnetic cell is twice as large as the crystal's primitive cell. That folds the bands, so the next band can be the same one, brought from another wavevector."], "on_the_method": {"known_error": "We have no test on magnets or on bands as narrow as its electrons' and holes', whose masses depend strongly on the functional and the U, and whose real carriers often hop as small polarons."}}, "run_times": {"this_property": ["r²SCAN+U single point with band energies, 8 runs (48 atoms, 75 k-points, spin-polarised): from 27 s (bands at 2 k-points) to 3.6 min (bands at 160 k-points) on 16 vCPUs (AMD EPYC), summing to 19 min.", "BoltzTraP2, band interpolation and Boltzmann transport (48 atoms, 32 bands, 191 irreducible k-points): 7 s on 4 vCPUs (Intel Xeon).", "Together these used 5.0 vCPU-hours."]}}